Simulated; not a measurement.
{"formula": "Sc3ZrN4", "space_group": "Cmmm", "property": "surface energy and work function", "of": {"face": "(2 0 1)", "termination": "Sc3ZrN4, with Sc3ZrN4 at 2.26 Å beneath it as cut"}, "method": {"name": "r²SCAN on a slab", "program": "dft", "known_error": "In our r²SCAN tests, work functions were 0.2 eV too low on average and up to 0.7 (37 faces of 16 crystals), and five elements' mean surface energies within 21% of measurement; compounds' are untested."}, "notes": ["The surface stress is rough: in our test on one face of a metal, it went from 0.8 to 1.9 N/m with the mesh and the thickness.", "The cut breaks 22.1 Sc–Sc (3.19 to 3.20 Å), 14.7 Sc–N (2.26 Å), 14.7 Sc–Zr (3.19 to 3.20 Å), 4.9 Zr–N (2.26 Å) and 2.5 Zr–Zr (3.20 Å) bonds per nm², for the two new faces together.", "The slab is bare and stoichiometric. A learned potential (PET-OMat) chose its cut and starting positions, from which r²SCAN relaxed it. A reconstruction may have been missed, and no other thickness was tried."], "values": {"surface_energy_J_per_m2": 1.44, "work_function_eV": 2.26, "tensile_surface_stress_averaged_over_directions_N_per_m": 3.0, "outer_atoms_move_out_from_slab_middle_A": {"N": -0.03, "Sc": -0.08, "Zr": -0.09}}, "structure": {"cell": {"a": 6.39, "b": 9.029, "c": 3.197}, "sites": [["Sc", "2a", 0, 0, 0], ["Sc", "4f", 0.25, 0.25, 0.5], ["Zr", "2b", 0.5, 0, 0], ["N", "4h", 0.251, 0, 0.5], ["N", "4i", 0, 0.2512, 0]], "relaxed_in": "r²SCAN", "starting_structure": "a calculated one from the Alexandria database", "slab": {"atoms": 40, "thickness_A": 11.3, "surface_cell": {"a": 6.39, "b": 6.39, "gamma": 89.9}}}, "ground_state": {"method": "r²SCAN", "program": "dft", "energy_above_hull_meV_per_atom": 0, "magnetic_order": "none"}, "run_times": {"this_property": ["The learned potential PET-OMat, first guess at the structure, which DFT may not use (8 atoms): 8 s on 4 vCPUs (Intel Xeon).", "The learned potential PET-OMat, screening and relaxations of candidate slabs, 3 runs (at most 112 atoms): from 17 s (1 face) to 84 s (13 faces) on 16 vCPUs, summing to 2.6 min.", "r²SCAN relaxation in a fixed cell, 2 runs (cell with vacuum, 4 steps): 23 s (24 atoms, 72 k-points) and 23 s (40 atoms, 36 k-points) on 16 vCPUs (AMD EPYC).", "r²SCAN single point, 4 runs: from 29 s (8 atoms, 2,349 k-points) to 66 s (40 atoms, 81 k-points, cell with vacuum) on 4 vCPUs, summing to 2.9 min.", "r²SCAN relaxation in a fixed cell (48 atoms, 42 k-points, cell with vacuum, 5 steps): 71 s on 16 vCPUs (AMD EPYC).", "r²SCAN single point, 2 runs: 21 s (16 atoms, 1,170 k-points) and 69 s (48 atoms, 90 k-points, cell with vacuum) on 16 vCPUs (AMD EPYC).", "Together these used 1.8 vCPU-hours.", "These runs were for 3 cuts of its faces together."]}}